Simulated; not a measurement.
{"formula": "Y3CoCu", "space_group": "C2/m", "property": "relaxed structure and formation energy", "method": {"name": "r²SCAN", "program": "dft", "known_error": "On magnetic metals in our tests, it missed measured formation enthalpies by 0.08 eV per atom and volumes by 2% on average. Its competing phases and elements may have used any of our builds. Put on one zero, their energies agreed within 0.13 meV per atom in nine of ten, but about one magnetic run in fifty ended in another state."}, "notes": ["A learned potential took the relaxation's first steps, and DFT finished it. No distortion of lower symmetry was looked for, except any that an order of spins or orbitals brings, so the crystal may be unstable against one.", "The hull is built from a list of measured and predicted phases of these elements, in the same method. Most of those were relaxed by a learned potential and then loosely by DFT, which in a few left the potential's cell as it was.", "In our tests the cohesive energies of 22 transition metals missed by 0.4 eV per atom on average, and a compound carries its elements' errors in proportion.", "The states at the Fermi level are averaged over about 0.1 eV.", "A label such as Y1 counts that element's sites, in the structure's order.", "The formation energy is relative to hcp Y (ferromagnetic in r²SCAN, unlike the real metal; the moments lower that metal by about 40 meV per Y atom), ferromagnetic fcc Co (lower in r²SCAN than its usual form) and fcc Cu.", "Our list of phases has no other structure of this formula, so none was compared.", "r²SCAN puts the magnetic metals Cr, Fe and Co too low in energy beside many of their compounds, so one that has been made can seem unstable, most of all where that element is among its competing phases. In our tests, the formation energies of CoSb, Co₂P, Zr₂Co, HfCo₂, FeGe, FeSi and Cr₃Si lay about 0.1 to 0.2 eV per atom above measured ones, but those of Pt's alloys with Cr or Fe (CrPt₃, FePt, FePt₃ and Fe₃Pt) lay about as far below.", "r²SCAN can give a metal moments that are too large, or that the real one lacks, and can choose the wrong order."], "structure": {"cell": {"a": 10.538, "b": 6.329, "c": 7.663, "beta": 111.27}, "sites": [["Y", "4i", 0.0048, 0, 0.2376], ["Y", "4i", 0.3084, 0, 0.6606], ["Y", "4i", 0.309, 0, 0.1504], ["Co", "4g", 0, 0.3272, 0], ["Cu", "4h", 0, 0.3081, 0.5]], "relaxed_in": "r²SCAN", "before_relaxation": {"source": "a calculated one from the Alexandria database", "space_group": "C2/m", "cell": {"a": 10.196, "b": 6.237, "c": 8.045, "beta": 113.75}, "sites": [["Y", "4i", 0.0086, 0, 0.2291], ["Y", "4i", 0.304, 0, 0.6632], ["Y", "4i", 0.3096, 0, 0.1443], ["Co", "4g", 0, 0.3181, 0], ["Cu", "4h", 0, 0.299, 0.5]]}}, "values": {"formation_energy_eV_per_atom": -0.06, "energy_above_hull_meV_per_atom": 84, "cohesive_energy_eV_per_atom": 4.26, "band_gap_eV": 0.0, "states_at_fermi_level_per_eV_per_atom": 0.85, "unenhanced_sommerfeld_coefficient_mJ_per_K2_per_mol_of_atoms": 2.01, "density_g_per_cm3": 5.43, "volume_Å3_per_atom": 23.81, "magnetic_order": "antiferromagnetic", "kind_of_order_is_decided_in_this_method": true, "net_moment_μB_per_formula_unit": 0.0, "dimensions_of_bonding": 3, "is_polar": false, "nearest_neighbours_Å": {"Co–Co": 2.19, "Cu–Cu": 2.43, "Y–Co": 2.75}, "neighbours": {"Y1": "2 Co at 2.75 Å, 2 Cu at 2.81 Å and 9 Y at 3.50 to 3.70 Å", "Y2": "2 Co at 2.87 Å, 4 Cu (2 at 2.98 and 2 at 3.60 Å) and 8 Y at 3.64 to 3.87 Å", "Y3": "4 Co (2 at 2.87 and 2 at 3.67 Å), 2 Cu at 2.96 Å and 2 Y at 3.50 and 3.56 Å", "Co": "1 Co at 2.19 Å and 8 Y (2 at 2.75, 4 at 2.87 and 2 at 3.67 Å)", "Cu": "1 Cu at 2.43 Å and 8 Y (6 at 2.81 to 2.98 and 2 at 3.60 Å)"}, "shortest_distances_of_other_pairs_Å": {"Co–Cu": 3.83}, "lowest_mixture_of_other_formulas": [{"formula": "YCo", "space_group": "R-3m", "share_of_atoms": 0.4, "formation_energy_eV_per_atom": -0.116, "structure_is_from": "the Materials Project"}, {"formula": "YCu", "space_group": "Pnma", "share_of_atoms": 0.4, "formation_energy_eV_per_atom": -0.242, "structure_is_from": "the Materials Project"}, {"formula": "Y", "share_of_atoms": 0.2}], "energy_above_that_mixture_meV_per_atom": 84}, "run_times": {"relaxation_and_ground_state": ["The learned potential PET-OMat, first guess at the structure, which DFT may not use (10 atoms): 12 s on 4 vCPUs (AMD EPYC).", "r²SCAN single point, 2 runs (10 atoms): 16 s (192 k-points, light settings) and 24 s (48 k-points, spin-polarised) on 4 vCPUs (AMD EPYC).", "r²SCAN single point, 17 runs (spin-polarised): from 12 s (10 atoms, 192 k-points, light settings) to 6.3 min (40 atoms, 96 k-points) on 16 vCPUs, summing to 21 min.", "r²SCAN relaxation, 3 runs (spin-polarised): from 64 s (10 atoms, 196 k-points, 7 steps) to 8.9 min (40 atoms, 45 k-points, 6 steps) on 16 vCPUs (AMD EPYC), summing to 12 min.", "r²SCAN single point (20 atoms, 96 k-points, spin-polarised, light settings): 3.2 min on 16 vCPUs (AMD EPYC).", "r²SCAN single point with band energies (20 atoms, 192 k-points, bands at 154 k-points, spin-polarised): 2.6 min on 16 vCPUs (AMD EPYC).", "Together these used 10 vCPU-hours."]}}